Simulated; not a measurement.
{"formula": "BiZrO4", "space_group": "P-1", "property": "surface energy and band edges", "of": {"face": "(0 1 -1)", "termination": "O, with O at 0.65 Å and O at 0.74 Å beneath it as cut"}, "method": {"name": "r²SCAN on a slab, with HSE06 for the band edges that are marked so", "program": "dft", "known_error": "In our tests on ten faces, ionisation energies were on average 0.4 eV off in HSE06 and 0.8 in r²SCAN, and up to 1.1 and 1.7 too low (MgO), and seven faces' affinities 0.3 and 0.4 eV off on average, and up to 0.9 and 1.2; the surface energy is untested."}, "notes": ["The cut isn't flat, but goes round some atoms.", "The cut breaks 14.3 Bi–O (2.09 to 2.50 Å) and 3.6 Zr–O (2.29 Å) bonds per nm², for the two new faces together.", "The slab is bare and stoichiometric. A learned potential (PET-OMat) chose its cut and starting positions, from which r²SCAN relaxed it, with its middle held. A reconstruction may have been missed.", "The remaining notes are on the crystal's structure and ground state.", "The gap in r²SCAN is typically 20 to 30% too narrow, by our tests."], "caution": "Some of these results are doubtful; see the notes after them.", "values": {"surface_energy_J_per_m2": 0.71, "ionisation_energy_eV": 6.16, "electron_affinity_eV": 4.69, "ionisation_energy_hse06_eV": 6.68, "electron_affinity_hse06_eV": 4.43, "gap_at_face_eV": 1.47, "tensile_surface_stress_averaged_over_directions_N_per_m": 0.3, "outer_atoms_move_out_from_slab_middle_A": {"O": -0.69}}, "structure": {"cell": {"a": 5.372, "b": 7.734, "c": 7.728, "alpha": 95.27, "beta": 88.66, "gamma": 94.99}, "sites": [["Bi", "2i", 0.2242, 0.3334, 0.1807], ["Bi", "2i", 0.2492, 0.8669, 0.1423], ["Zr", "2i", 0.2647, 0.3551, 0.6748], ["Zr", "2i", 0.3023, 0.8412, 0.6083], ["O", "2i", -0.0032, 0.0981, 0.2158], ["O", "2i", 0.0595, 0.7931, 0.4032], ["O", "2i", 0.1145, 0.3084, 0.9236], ["O", "2i", 0.1038, 0.5868, 0.6895], ["O", "2i", 0.4447, 0.1005, 0.6409], ["O", "2i", 0.4191, 0.3391, 0.426], ["O", "2i", 0.4048, 0.5802, 0.1799], ["O", "2i", 0.4972, 0.8377, 0.8648]], "relaxed_in": "r²SCAN", "starting_structure": "a calculated one from the Materials Project", "slab": {"atoms": 72, "thickness_A": 17.1, "surface_cell": {"a": 5.37, "b": 10.42, "gamma": 87.3}}}, "ground_state": {"method": "r²SCAN", "program": "dft", "energy_above_hull_meV_per_atom": 44, "magnetic_order": "none"}, "notes_on_the_results": {"notes": ["Relaxing forms new O–O bonds of 1.49 Å.", "It moves O atoms by up to 2.2 Å, so the values are of a face that has rearranged, and may no longer end as it was cut.", "The surface stress isn't converged with thickness: a thinner slab gives 0.1 N/m.", "The values leave out spin–orbit coupling, which takes the crystal's gap from 1.47 to 1.47 eV, and can move both band edges.", "The remaining notes are on the crystal's structure and ground state.", "The crystal's relaxation moved far from the starting structure.", "Learned potentials relaxed some other structures of this formula and put them higher, and DFT didn't calculate them, so one may still be lower."]}, "run_times": {"this_property": ["The learned potential PET-OMat, first guess at the structure, which DFT may not use (24 atoms): 19 s on 4 vCPUs (AMD EPYC).", "The learned potential PET-OMat, screening and relaxations of candidate slabs, 3 runs (at most 128 atoms): from 1.8 min (1 face) to 9.7 min (16 faces) on 16 vCPUs, summing to 13 min.", "r²SCAN relaxation in a fixed cell, 2 runs (48 atoms, cell with vacuum): 71 s (6 k-points, 10 steps) and 2.4 min (9 k-points, 9 steps) on 4 vCPUs (Intel Xeon).", "r²SCAN single point, 5 runs: from 13 s (24 atoms, 48 k-points) to 29 s (48 atoms, 12 k-points, cell with vacuum) on 4 vCPUs, summing to 1.9 min.", "r²SCAN relaxation in a fixed cell, 6 runs (cell with vacuum): from 26 s (48 atoms, 9 k-points, 7 steps) to 55 s (72 atoms, 9 k-points, 10 steps) on 16 vCPUs (AMD EPYC), summing to 4.3 min.", "r²SCAN single point (72 atoms, 8 k-points, cell with vacuum): 3 s on one H100 GPU.", "r²SCAN single point (48 atoms, 6 k-points, cell with vacuum): 33 s on 4 vCPUs (Intel Xeon 6975P-C).", "r²SCAN single point, 8 runs (cell with vacuum): from 12 s (48 atoms, 6 k-points) to 30 s (72 atoms, 12 k-points) on 16 vCPUs (AMD EPYC), summing to 2.7 min.", "r²SCAN single point with band energies, 4 runs (72 atoms, cell with vacuum): from 59 s (12 k-points, bands at 29 k-points) to 69 s (8 k-points, bands at 22 k-points) on 16 vCPUs (AMD EPYC), summing to 4.2 min.", "r²SCAN single point with band energies, 2 runs (24 atoms, bands at 1 k-point): 55 s (24 k-points) and 83 s (48 k-points) on 4 vCPUs (AMD EPYC 7R43).", "HSE06 single point with band energies (24 atoms, 48 k-points, bands at 3 k-points): 33 s on 32 vCPUs (AMD EPYC).", "HSE06 single point, 4 runs (48 atoms, 6 k-points, cell with vacuum): 74 to 91 s each on 16 vCPUs (AMD EPYC), summing to 5.5 min.", "Together these used 8.9 vCPU-hours and 3 s of an H100.", "These runs were for 4 cuts of its faces together."]}}